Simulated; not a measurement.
{"formula": "MnSb4S7", "space_group": "C2/m", "property": "lattice thermal conductivity", "of": {"temperature_K": 300}, "method": {"name": "harmonic phonons by finite displacements in r²SCAN+rVV10", "program": "Our DFT code for the forces and phonopy 4.13 for the interpolation, with our own scripts for the force constants and sums", "known_error": "In our tests of r²SCAN, 11 of 136 crystals with a measured structure had an imaginary mode, and in 7 crystals whose lowest mode was at 20i to 73i cm⁻¹, VASP's lay within 9 cm⁻¹ of it."}, "notes": ["Its magnetic state has less symmetry than its space group, as has any distortion that comes with it, which can split modes, and where it makes two kinds of one named point, the softer is listed.", "Wavevectors q are in the reciprocal axes of the conventional cell.", "The values leave out spin–orbit coupling.", "The remaining notes are on the crystal's structure and ground state.", "A non-collinear magnetic order, of which none was calculated, may be lower.", "Without a U, the gap in r²SCAN+rVV10 of a compound with moments on an open d shell can be several times too narrow.", "With spin–orbit coupling a gap in r²SCAN+rVV10 is usually too narrow, so it needn't be nearer the real one than the gap without.", "r²SCAN+rVV10 can choose the wrong magnetic order, or give one to a crystal that really has none."], "structure": {"cell": {"a": 12.664, "b": 3.867, "c": 11.954, "beta": 104.56}, "sites": [["Mn", "2a", 0, 0, 0], ["Sb", "4i", 0.1232, 0, 0.4339], ["Sb", "4i", 0.3255, 0, 0.1546], ["S", "2d", 0, 0.5, 0.5], ["S", "4i", 0.0314, 0, 0.8047], ["S", "4i", 0.2545, 0, 0.6334], ["S", "4i", 0.3513, 0, 0.9545]], "relaxed_in": "r²SCAN+rVV10", "starting_structure": "a calculated one, made by putting other elements into a structure from the Materials Project or the Crystallography Open Database and relaxing it with the learned potential PET-OMat"}, "values": {"conductivity_W_per_m_K": null}, "ground_state": {"method": "r²SCAN+rVV10", "program": "our DFT code", "energy_above_hull_meV_per_atom": 21, "magnetic_order": "antiferromagnetic"}, "notes_on_the_results": {"notes": ["No conductivity was calculated, since the Boltzmann equation needs every phonon to be real.", "There are imaginary modes at 8 of the 8 wavevectors that were calculated. The lowest calculated mode is 77i cm⁻¹ at q = (1/2, 1/2, 1/2). It has 55% of its kinetic energy on S and 45% on Sb. S moves furthest. So the crystal would distort at 0 K, unless zero-point motion prevents it. Heat can make such a structure stable, which harmonic phonons can't show."]}, "run_times": {"this_property": ["Our DFT code, r²SCAN+rVV10 single point, 178 runs (spin-polarised): from 32 s to 1.9 min (both of those: 24 atoms, 120 k-points) on 16 vCPUs, summing to 4.0 h.", "Our DFT code, PBEsol+U single point, 2 runs (24 atoms, spin-polarised): 10 s (24 k-points) and 21 s (96 k-points) on 16 vCPUs (AMD EPYC).", "Our DFT code, PBEsol+U relaxation, 2 runs (24 atoms, spin-polarised): 28 s (90 k-points, 2 steps) and 48 s (40 k-points, 9 steps) on 16 vCPUs (AMD EPYC).", "Our DFT code, PBEsol+U single point with band energies, 3 runs (24 atoms, 90 k-points, spin-polarised): from 27 s (bands at 15 k-points) to 50 s (bands at 145 k-points) on 16 vCPUs (AMD EPYC), summing to 2.0 min.", "Our DFT code, PBEsol+U DFPT permittivity and Born charges with their ground state (24 atoms, 90 k-points, further k-points of its own for the field's response, spin-polarised): 14 min on 16 vCPUs (AMD EPYC).", "phonopy, phonon spectrum and thermal properties from given force constants (12 atoms): 4 s on 4 vCPUs (AMD EPYC).", "phonopy, phonon density of states from given force constants (12 atoms): 2 s on 4 vCPUs (AMD EPYC).", "Together these used 68 vCPU-hours."]}}